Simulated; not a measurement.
{"property": "core-level binding energies and their shifts (XPS)", "surface": "β-Si₃N₄(0001) with 6.0 NH₂ and 6.0 NH per nm²", "species": "What this step leaves on the surface.", "step": "Co-reactant's ligand exchange, on β-Si₃N₄(0001) with 6.0 NH₂ and 6.0 NH per nm²: first HfCl₄ binds at N–H and loses Cl as HCl; and in this step N₂H₄ replaces the grafted group's Cl with NHNH₂, releasing HCl", "equation": "N–HfCl₃* + N₂H₄ → N–HfCl₂(NHNH₂)* + HCl", "notation": "A star marks what is bound to the surface. The atoms before a grafted atom count the surface's hydrogens that its ligands have taken, and it may be bonded to more.", "molecules": ["HfCl₄, hafnium tetrachloride", "N₂H₄, hydrazine", "HCl, hydrogen chloride"], "structure_from": "r²SCAN+rVV10 in our DFT code relaxed it, after a search with a learned potential. In that functional the step's energy is +0.84 eV, where a negative one is downhill. That doesn't show that the step occurs, and the product may have lower forms.", "series": ["Core levels after a step on several surfaces: first HfCl₄ binds at X–H and loses Cl as HCl; and in this step N₂H₄ replaces the grafted group's Cl with NHNH₂, releasing HCl, changing the surface", "Core levels after a step on β-Si₃N₄(0001) with 6.0 NH₂ and 6.0 NH per nm²: first MCl₄ binds at N–H and loses Cl as HCl; and in this step N₂H₄ replaces the grafted group's Cl with NHNH₂, releasing HCl, changing the central atom M", "Core levels after a step on β-Si₃N₄(0001) with 6.0 NH₂ and 6.0 NH per nm²: first HfL₄ binds at N–H and loses L as HL; and in this step N₂H₄ replaces the grafted group's L with NHNH₂, releasing HL, changing the ligand L", "Core levels after a step on β-Si₃N₄(0001) with 6.0 NH₂ and 6.0 NH per nm²: first HfCl₄ binds at N–H and loses Cl as HCl; and in this step HY replaces the grafted group's Cl with Y, releasing HCl, changing the molecule HY"], "slab": "The slab was cut from the bulk crystal, with five atomic planes. Its lowest layers are held at the bulk's places, and their cut bonds are capped with H. Its top was annealed with the learned potential PET-MAD-S 1.6, and r²SCAN+rVV10 then chose among several forms. Here its cell has 45 Si, 71 N, 47 H, Hf and 2 Cl in all, on 1.50 nm², which makes 0.67 of the added species per nm². The crystal's own narrow channels run straight through the slab, to its held back.", "definition": "A binding energy is the energy that takes one electron out of that atom's core shell, with the other electrons relaxed and the nuclei held, as in the main line of an X-ray photoelectron spectrum (XPS). It counts from the clean face's vacuum level, with the substrate's own lines held where they are on the clean face, as spectra are aligned in practice. A measured spectrum counts from the sample's Fermi level, and so lies several eV lower, so it's the distances between the lines here, the substrate's included, that compare with one. A shift is this line less the other, so that a positive one is a higher binding energy. Its initial-state part is the change in the depth of the shell's Kohn–Sham level without a hole, and its final-state part is the rest, which is negative where the hole is better screened. Satellites, multiplets and vibrations are left out.", "method": "Plane-wave PAW DFT in VASP 6.6.1, in r²SCAN, HSE06 and PBEsol, all on that one structure, with a cutoff of 450 eV, real-space projectors, Gaussian smearing of 0.05 eV, the Γ point, and the Coulomb kernel cut off across the vacuum. The PAW files are Si_GW, N_GW, H, Hf_sv_GW and Cl_GW. Each energy is the difference of two self-consistent total energies, with and without the hole (ΔSCF). The hole is spherical and has no spin, and the rest of the core is frozen. The runs have no spin. The electron leaves the slab. Our own classical correction turns the thin slab, with a hole in every cell, into a thick solid with one hole. It treats the hole as a charge in a layered dielectric (after Komsa and Pasquarello, Phys. Rev. Lett. 110, 095505, 2013), whose permittivity is the slab's own answer to a field in r²SCAN. With a hole the bands' fillings are held, with few or no empty bands, so VASP's warnings of too few bands and of their order are expected. The energy is minimised until a step gains under 3 meV, or for at most 16 steps (twice, if those still gain over 30), in PBEsol from the ground state's orbitals, and then in each other functional from the last one's. That aims at the state which grows out of the ground state, though where the hole pulls an empty level down, electrons can drift into it. Charges are Bader's, from critic2, and count the hole's own. They're only a rough guide to a shift, since a hole makes its atom's basin swell, and the border between two atoms of one element moves easily. So a species' gain of Bader electrons overstates what the hole draws from the slab, most of all where its atom is bonded to the surface. A bond here is a distance within about 0.4 Å of the sum of two covalent radii.", "scale": "The calculation gives only differences, so each functional is made to match one measured line of each element, which no shift depends on: Hf 4f7/2 at 14.2 eV from the Fermi level in hafnium (as given by the X-Ray Data Booklet), with HSE06 made to match r²SCAN on HfCl4 gas instead; Cl 2p3/2 at 207.39 eV in HCl gas (as given by Beach, 1985); N 1s at 405.52 eV in NH3 gas (as given by Jana and Herbert, 2023); Si 2p3/2 at 107.1 eV in SiH4 gas (our estimate from the 107.3 eV that Ozaki et al., 2016 give for Si 2p, which we take for the doublet's centre). ", "known_errors": "Our lab check was on OH, water and small molecules on oxides, half of them on TiO₂. r²SCAN missed 14 measured shifts between two lines of one element in one sample by 0.30 eV on average, or 11% of their mean size (HSE06 by 0.31 eV and PBEsol by 0.29 eV), and by 1.1 at most, and had the right sign in 14 of the 14 of 0.2 eV or more. It missed 4 distances between lines of unlike elements by 0.34 eV on average, or 0.16% (HSE06 by 0.26 eV and PBEsol by 0.53 eV), and by 0.5 at most. That met our own marks. It had no case like this one, with such a species on this sort of substrate, so these values' errors may be larger. A transition metal's own line in a compound is less sure: r²SCAN missed 6 measured shifts of Ti, Cr, Fe and Co between gases by 0.45 eV on average, or 18% (HSE06 by 0.30 eV). The scale of Hf is set in a metallic crystal, and carries over to other materials less well. On such scales r²SCAN's binding energies of gases were off from measurements by -0.1 to +0.1 eV for Sn, -1.2 to -0.3 eV for Ti, -1.1 to -0.3 eV for Cr, +0.3 to +0.4 eV for Fe and +0.2 to +0.9 eV for Co (at most 0.3%), and no other element was tested. A distance between such a line and another element's has that error too, and shifts between like compounds should be surer. On the molecules by which we chose the PAW files, r²SCAN's shifts differed on average from those of all-electron PySCF, whose whole core relaxes, by 0.04 eV for Hf (2%; 3 molecules; 0.25 eV in the final-state part alone), 0.09 eV for Cl (3%; 7 molecules; 0.03 eV in the final-state part alone), 0.04 eV for N (1%; 8 molecules; 0.02 eV in the final-state part alone) and 0.18 eV for Si (7%; 6 molecules; 0.11 eV in the final-state part alone). In tests on a few insulators and semiconductors, a line moved by 0.03 eV on average and 0.16 at most with the holes twice as far apart, at the same coverage (21 holes, in PBEsol); by 0.03 eV on average and 0.10 at most with a thicker slab (9 holes, in PBEsol); by 0.01 eV on average and 0.08 at most with a finer k-mesh (15 holes, in PBEsol); by 0.03 eV on average and 0.13 at most with a cutoff of 600 eV and exact projectors (9 holes, in r²SCAN). Between our thin slabs of one compound, the distance of the substrate's own lines from each other varies by up to about 0.4 eV (0.7 in SrTiO₃). No shift of a surface species from a free molecule was checked against measurements, and such a one also has the error of the face's vacuum level. The lines are for this coverage, and include the field of the species in the other cells. In three PBEsol tests outside metals, a quarter of the coverage moved a line by 0.14 to 0.37 eV, or 14 to 27% of the species' change to the vacuum level. A line also depends on its structure: bonds 0.02 Å shorter moved one molecule's Hf 4f by 0.22 eV.", "substrate": {"about": "Its own lines are of a hole on one atom near the clean slab's middle, which is only 4 Å under its outermost atoms, moved by their initial-state shifts to the mean of that element's atoms there.", "binding_energy_eV": {"Si 2p3/2": {"r²SCAN": 104.67, "HSE06": 104.68, "PBEsol": 104.55}, "N 1s": {"r²SCAN": 400.42, "HSE06": 400.44, "PBEsol": 400.55}}, "standard_deviation_of_those_atoms'_levels_in_r²SCAN_eV": {"Si": 0.05, "N": 0.1}, "electronic_permittivity_in_the_slab's_middle_in_r²SCAN": 4.1, "change_of_the_vacuum_level_from_the_clean_face's_in_r²SCAN_eV": 0.77}, "lines": [{"line": "Hf 4f7/2", "atom": "Hf1", "which_is": "Hf in Cl2H3HfN2, bonded to 2 N and 2 Cl, and to 4 N of the surface", "atoms_like_it_with_itself": 1, "bond_lengths_ang": {"N": [2.14, 2.3], "Cl": [2.52, 2.57], "surface N": [2.14, 2.37, 2.43, 2.65]}, "height_over_the_clean_face's_outermost_heavy_atom_ang": 0.7, "binding_energy_eV": {"r²SCAN": 19.99, "HSE06": 19.96, "PBEsol": 19.61}, "shifts": [{"from": "free HfCl4's Hf bonded to 4 Cl", "eV": {"r²SCAN": -4.27, "HSE06": -4.3, "PBEsol": -4.28}, "initial-state_part_in_r²SCAN_eV": -2.89, "final-state_part_in_r²SCAN_eV": -1.38}], "in_r²SCAN": {"bader_charge_without_and_with_the_hole_e": [2.44, 2.43], "species'_gain_of_bader_electrons_with_the_hole": 0.54, "correction_for_the_hole's_images_already_included_eV": 2.19}}, {"line": "Cl 2p3/2", "atom": "Cl2", "which_is": "Cl in Cl2H3HfN2, bonded to Hf", "atoms_like_it_with_itself": 2, "bond_lengths_ang": {"Hf": [2.57]}, "hydrogen_bonds": ["accepted from N, 2.38 Å from the H"], "height_over_the_clean_face's_outermost_heavy_atom_ang": 2.5, "binding_energy_eV": {"r²SCAN": 202.04, "HSE06": 202.02, "PBEsol": 202.11}, "shifts": [{"from": "free HfCl4's Cl bonded to Hf", "eV": {"r²SCAN": -4.09, "HSE06": -4.13, "PBEsol": -4.03}, "initial-state_part_in_r²SCAN_eV": -3.1, "final-state_part_in_r²SCAN_eV": -0.99}], "in_r²SCAN": {"bader_charge_without_and_with_the_hole_e": [-0.75, 0.03], "species'_gain_of_bader_electrons_with_the_hole": 0.22, "range_of_the_like_atoms'_initial-state_shifts_from_this_one_eV": [0.0, 0.21], "correction_for_the_hole's_images_already_included_eV": 2.39}}, {"line": "N 1s", "atom": "N3", "which_is": "N in Cl2H3HfN2, bonded to H, N and Hf", "atoms_like_it_with_itself": 1, "bond_lengths_ang": {"H": [1.01], "N": [1.44], "Hf": [2.14]}, "height_over_the_clean_face's_outermost_heavy_atom_ang": 1.8, "binding_energy_eV": {"r²SCAN": 402.2, "HSE06": 402.24, "PBEsol": 402.33}, "shifts": [{"from": "the substrate's own line", "eV": {"r²SCAN": 1.78, "HSE06": 1.8, "PBEsol": 1.78}, "initial-state_part_in_r²SCAN_eV": 1.18, "final-state_part_in_r²SCAN_eV": 0.6}, {"from": "free N2H4's N bonded to 2 H and N", "eV": {"r²SCAN": -3.76, "HSE06": -3.76, "PBEsol": -3.67}, "initial-state_part_in_r²SCAN_eV": -1.33, "final-state_part_in_r²SCAN_eV": -2.43}], "in_r²SCAN": {"bader_charge_without_and_with_the_hole_e": [-0.89, -0.85], "species'_gain_of_bader_electrons_with_the_hole": 0.23, "correction_for_the_hole's_images_already_included_eV": 2.32}}, {"line": "N 1s", "atom": "N4", "which_is": "N in Cl2H3HfN2, bonded to 2 H, N and Hf", "atoms_like_it_with_itself": 1, "bond_lengths_ang": {"H": [1.01, 1.02], "N": [1.44], "Hf": [2.3]}, "height_over_the_clean_face's_outermost_heavy_atom_ang": 2.6, "binding_energy_eV": {"r²SCAN": 404.19, "HSE06": 404.21, "PBEsol": 404.24}, "shifts": [{"from": "the substrate's own line", "eV": {"r²SCAN": 3.77, "HSE06": 3.77, "PBEsol": 3.69}, "initial-state_part_in_r²SCAN_eV": 2.76, "final-state_part_in_r²SCAN_eV": 1.01}, {"from": "free N2H4's N bonded to 2 H and N", "eV": {"r²SCAN": -1.77, "HSE06": -1.79, "PBEsol": -1.76}, "initial-state_part_in_r²SCAN_eV": 0.25, "final-state_part_in_r²SCAN_eV": -2.02}], "in_r²SCAN": {"bader_charge_without_and_with_the_hole_e": [-0.88, -1.01], "species'_gain_of_bader_electrons_with_the_hole": 0.22, "correction_for_the_hole's_images_already_included_eV": 2.39}}, {"line": "N 1s", "atom": "N5", "which_is": "surface N bonded to 2 H and Si, and to Hf of the species", "atoms_like_it_with_itself": 3, "bond_lengths_ang": {"H": [1.01, 1.02], "Si": [1.74], "species Hf": [2.43]}, "hydrogen_bonds": ["donated to N, 2.25 Å from the H"], "height_over_the_clean_face's_outermost_heavy_atom_ang": 0.1, "binding_energy_eV": {"r²SCAN": 402.41, "HSE06": 402.44, "PBEsol": 402.42}, "shifts": [{"from": "the substrate's own line", "eV": {"r²SCAN": 1.99, "HSE06": 2.01, "PBEsol": 1.86}, "initial-state_part_in_r²SCAN_eV": 1.32, "final-state_part_in_r²SCAN_eV": 0.67}], "in_r²SCAN": {"bader_charge_without_and_with_the_hole_e": [-1.65, -1.45], "range_of_the_like_atoms'_initial-state_shifts_from_this_one_eV": [-0.35, 0.22], "correction_for_the_hole's_images_already_included_eV": 2.11}}, {"line": "N 1s", "atom": "N6", "which_is": "surface N bonded to 2 Si, and to Hf of the species", "atoms_like_it_with_itself": 1, "bond_lengths_ang": {"Si": [1.7, 1.7], "species Hf": [2.14]}, "height_over_the_clean_face's_outermost_heavy_atom_ang": -1.4, "binding_energy_eV": {"r²SCAN": 399.79, "HSE06": 399.82, "PBEsol": 399.98}, "shifts": [{"from": "the substrate's own line", "eV": {"r²SCAN": -0.63, "HSE06": -0.62, "PBEsol": -0.57}, "initial-state_part_in_r²SCAN_eV": -0.47, "final-state_part_in_r²SCAN_eV": -0.16}], "in_r²SCAN": {"bader_charge_without_and_with_the_hole_e": [-2.14, -1.63], "correction_for_the_hole's_images_already_included_eV": 2.03}}], "agreement_of_the_functionals": {"shifts_whose_sign_they_agree_on": 8, "shifts_whose_sign_they_disagree_on": 0, "their_mean_span": "0.07 eV, or 3% of the shifts' mean size"}, "clean_face's_top_atoms'_binding_energies_in_r²SCAN_eV": ["N bonded to 2 H and Si, 0.0 Å deep: 402.16", "N bonded to H and 2 Si, 1.5 Å deep: 400.95", "N bonded to 3 Si, 1.2 Å deep: 400.59", "N bonded to 3 Si, 2.9 Å deep: 400.64"], "structure": {"about": "In Å, with z along the outward normal. The atoms with lines are numbered, and the rest of the species and the slab's nearest atoms follow.", "cell_ang": [[13.158, 0.0, 0.0], [-6.579, 11.395, 0.0], [0.0, 0.0, 22.0]], "atoms": ["Hf1 0.00 0.00 0.00", "Cl2 1.52 0.95 1.84", "N3 0.24 -1.83 1.08", "N4 -0.69 -1.10 1.89", "N5 2.17 -0.87 -0.64", "N6 0.21 -0.05 -2.13", "Cl -1.97 1.46 0.58", "H 1.07 -2.05 1.62", "H -0.27 -0.66 2.70", "H -1.51 -1.63 2.16", "H 2.89 -0.52 -0.03", "H 2.10 -1.89 -0.60", "Si -0.78 0.01 -3.52", "Si 1.90 -0.16 -2.21", "H -1.44 -2.17 -0.07", "H -3.64 3.00 -0.04", "N -1.81 -1.40 -0.63", "H 1.23 2.60 0.16", "H -2.60 -1.01 -0.13", "H -3.52 0.61 -1.36", "H 0.11 -4.07 -0.32", "H -0.18 3.08 -0.51", "N 0.63 2.49 -0.65", "H -1.94 3.20 -1.45", "N 2.60 1.39 -2.05", "H 4.79 -0.55 -1.42", "N 2.38 -1.02 -3.62", "N -1.82 -1.37 -3.57", "N -1.83 1.40 -3.48", "N 0.15 -0.01 -5.02", "N 2.53 -3.44 -2.17", "H 3.30 -3.52 -1.51", "Si 1.53 2.73 -2.13", "H -4.84 1.96 -0.44"]}, "run_times": ["the ground state of a slab in VASP, in PBEsol and then r²SCAN and then HSE06, with its answer to a field (166 atoms): 1,935 s on 16 vCPUs (AMD EPYC).", "a core hole of a slab in VASP, in PBEsol and then r²SCAN and then HSE06, 6 runs (166 atoms): 963 to 1,661 s each on 16 vCPUs (AMD EPYC, Intel Xeon)."]}